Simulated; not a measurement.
{"formula": "Y3SbP2", "space_group": "P-3m1", "property": "plasma frequency and Fermi velocity", "method": {"name": "r²SCAN", "program": "The DFT code and BoltzTraP2 26.3.1", "known_error": "In our tests on 28 metals, its plasma frequencies missed the measured ones by 13% in the median and were mostly too high, most of all in the magnets Fe and FeSn, at 1.7 and 2.6 times the measured."}, "notes": ["BoltzTraP2 interpolated the bands from 362 irreducible k-points. The sums over the Fermi surface are at 300 K, without spin–orbit coupling. The plasma frequency is Drude's, unscreened. All electrons are taken to have one mean free path λ, which isn't calculated. Correlations that make electrons heavier are left out."], "structure": {"cell": {"a": 4.107, "c": 10.28}, "sites": [["Y", "1a", 0, 0, 0], ["Y", "2d", "1/3", "2/3", 0.3109], ["Sb", "1b", 0, 0, 0.5], ["P", "2d", "1/3", "2/3", 0.8421]], "relaxed_in": "r²SCAN", "starting_structure": "a calculated one from the Open Quantum Materials Database"}, "values": {"plasma_frequency_eV": 2.43, "rms_fermi_velocity_1e5_m_per_s": 5.94, "resistivity_times_mean_free_path_1e-16_ohm_m2": 51.5, "lowest_plasma_frequency_eV": 2.02, "highest_plasma_frequency_eV": 2.6, "resistivity_times_mean_free_path_along_best_axis_1e-16_ohm_m2": 46.1, "resistivity_times_mean_free_path_along_worst_axis_1e-16_ohm_m2": 67.4}, "ground_state": {"method": "r²SCAN", "program": "dft", "energy_above_hull_meV_per_atom": 33, "magnetic_order": "none"}, "notes_on_the_results": {"notes": ["The plasma frequency is 2.60 eV in the ab plane and 2.02 along c, with a root mean square of 2.43. On their own k-mesh, these sums have 0.16 states per eV and atom at the Fermi level.", "The resistivity times λ is 46.1 × 10⁻¹⁶ Ω m² in the ab plane and 67.4 along c, with a harmonic mean of 51.5."]}, "run_times": {"this_property": ["r²SCAN single point with band energies, 2 runs (6 atoms, 400 k-points): 12 s (bands at 68 k-points) and 15 s (bands at 168 k-points) on 4 vCPUs (AMD EPYC).", "r²SCAN single point with band energies, 3 runs (6 atoms, 400 k-points): from 6 s to 7 s (both of those: bands at 320 k-points) on 16 vCPUs (AMD EPYC), summing to 20 s.", "BoltzTraP2, band interpolation and Boltzmann transport, 3 runs (6 atoms, 4 bands): from 4 s (68 irreducible k-points) to 4 s (362 irreducible k-points) on 4 vCPUs (Intel Xeon), summing to 12 s.", "Together these used 7.9 vCPU-minutes."]}}